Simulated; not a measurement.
{"formula": "LaTiO2N", "space_group": "I2_12_12_1", "property": "elastic stiffness", "method": {"name": "r²SCAN, from the stresses under small strains with the atoms relaxed, at 0 K", "program": "dft", "known_error": "In our tests of r²SCAN on semiconductors and insulators without moments, the bulk modulus was typically 6% from the measured one (167 crystals), and the shear modulus 4%, mostly too high (57)."}, "notes": ["The remaining notes are on the crystal's structure and ground state.", "The gap in r²SCAN is typically 20 to 30% too narrow, by our tests."], "caution": "Some of these results are doubtful; see the notes after them.", "values": {"bulk_modulus_GPa": null, "shear_modulus_GPa": null, "young_modulus_GPa": null, "poisson_ratio": null, "elastically_stable": null, "elastic_constants_GPa": null, "density_g_per_cm3": 6.29}, "structure": {"cell": {"a": 5.614, "b": 5.629, "c": 7.778}, "sites": [["La", "4b", 0.25, 0.0072, 0], ["Ti", "4a", 0.7302, 0, 0.25], ["O", "4b", 0.25, 0.5727, 0], ["O", "4c", 0, 0.25, 0.2062], ["N", "4c", 0, 0.25, 0.7849]], "relaxed_in": "r²SCAN", "starting_structure": "a calculated one from the Materials Project"}, "ground_state": {"method": "r²SCAN", "program": "dft", "energy_above_hull_meV_per_atom": 0, "magnetic_order": "none"}, "notes_on_the_results": {"notes": ["Two cells with opposite strains lie on average 0.07 meV per atom lower than they would if their stress were linear in the strain, so the stresses give no reliable elastic constants. That happens where the structure is a shallow saddle at 0 K, so that a small strain of either sign tips its atoms off their places.", "A linear fit to the stresses all the same gives, in GPa, C₁₁ = 350, C₁₂ = 97.6, C₁₃ = 110, C₂₂ = 350, C₂₃ = 119, C₃₃ = 335, C₄₄ = 118, C₅₅ = 98.6, C₆₆ = 54.4 (atoms relaxed under strains of about 1%, x along a and y in the plane of a and b). Hill's mean of those gives a bulk modulus of 188 GPa and a shear modulus of 97.1 GPa. These numbers may be far off, and don't count as results."]}, "run_times": {"this_property": ["r²SCAN relaxation in a fixed cell for the elastic constants, 6 runs (10 atoms, 144 k-points): from 16 s (6 steps) to 28 s (10 steps) on 16 vCPUs (AMD EPYC), summing to 2.1 min.", "r²SCAN relaxation in a fixed cell for the elastic constants (10 atoms, 144 k-points, 2 steps): 24 s on 4 vCPUs (AMD EPYC).", "Together these used 35 vCPU-minutes."]}}